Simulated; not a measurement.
{"fragment": "SiH3SiH2SiH2", "formula": "Si3H7", "covered_by": "Si*, 18 in the cell, or 11.8 a nm²", "face": "TaSi₂(10-12)", "about": "Part of a network of reactions for the thermal atomic layer deposition of TaSi2 on itself. The slab was cut from the crystal at rev-vdW-DF2's lattice (a = 4.800, c = 6.586 Å), and is 7.6 Å thick, with its lowest 52% of atoms held and Si outermost. In rev-vdW-DF2 it had the lowest surface energy of 24 endings of 6 low-index faces that aren't polar, each in its smallest cell, at chemical potentials midway between those of the film's equilibria with its two neighbouring solids. In rev-vdW-DF2's tests of this slab with Cl, CO and an adatom, a finer k-mesh than the energies' moved an energy of adsorption by up to 0.009 eV (0.6%), a wider cell (where the site was the same) by 0.01 eV (0.7%), and more held layers by 0.06 eV (3.8%), where the percentages are of those energies' mean size.", "method": "Plane-wave PAW DFT in our DFT code. rev-vdW-DF2 made the structures and vibrations, from starts that learned potentials proposed, and r²SCAN+rVV10, optB88-vdW and RPBE are single points on those structures. optB88-vdW is close kin to rev-vdW-DF2, so their agreement shows little. RPBE has no dispersion, so it binds large fragments too weakly, to the slab and to each other. A star marks what is adsorbed. Energies are electronic, with no zero-point energy unless they say so. PET-MAD ran with D3 dispersion. The slab is Ta27Si60, with its lowest 45 atoms held, in a cell of 1.53 nm² by 27.5 Å, with a dipole correction. Its k-mesh is 2×2 shifted for structures and 3×3 shifted for energies, which are extrapolated from a Gaussian smearing of 0.2 eV. Each energy had a search for lower electronic states. rev-vdW-DF2's also tested for a magnet, and the other methods have spin only where it found one. In a bond or a structure the slab's atoms are marked (s) and the layer's (l), and z is from the slab's highest atom under the layer alone. Atoms count as bonded within 1.22 times the sum of their covalent radii plus 0.1 Å, and hollows of different stacking aren't told apart. Wavenumbers are with the slab held still, so by the reduced mass the stretch of a bond to one of its atoms is too low, by up to about half where that atom is much the lighter. The layer is held still too, so the stretch of a heavy atom's bond to one of its light atoms can be several times too low. The layer serves as the surface. Its atoms stay near their places in the lowest arrangement found in which all touch the slab, and none of the slab's moves by over about 1.8 Å. Each energy is taken against that layer alone. Whatever the equation names is added to the whole layer. Whether such a layer would form, or last at a process's temperature, isn't tested here.", "the_layer_alone_in_rev-vdW-DF2": {"copies_by_their_bonds": {"Si to 1 Si and 1 Ta": 5, "Si to 3 Si and 1 Ta": 4, "Si to 2 Si and 2 Ta": 4, "Si to 1 Si": 2, "Si to 4 Si and 2 Ta": 1, "Si to 1 Si and 2 Ta": 1, "no bond to the slab": 1}, "contacts_of_bonding_length_between_copies": {"Si–Si": 20}, "it_rebuilds_the_face": "It moves atoms of the slab by up to about 1.6 Å."}, "known_errors": ["Against 9 binding energies of H, O and small molecules on Ru, Rh and Ir, derived from measurements, the mean absolute error was 0.33 eV (29% of the mean size) in rev-vdW-DF2, 0.49 (43%) in r²SCAN+rVV10, 0.33 (29%) in optB88-vdW and 0.29 (25%) in RPBE. In rev-vdW-DF2, all of them were too strong. RPBE's error is mostly that of NH₃ and two alkanes, which it binds too weakly or not at all. In rev-vdW-DF2, 7 differences between them of over 0.2 eV (0.61 on average) were 25% off, and 100% had the right sign. So rev-vdW-DF2 missed our pass mark (0.2 eV and 25%, with differences under 50% off and 85% right in sign). Trends between faces are barely tested. No measured case had a halogen, a precursor or a large ligand, or was on Mo or a compound.", "That check is of clean faces. Among spectators only two values were checked, water's binding among O on Ru and CO's barrier to burning among O on Rh (with 0.44 of a layer, against the measured 0.5), and the mean absolute error was 0.18 eV (20% of the mean size) in rev-vdW-DF2, 0.33 (37%) in r²SCAN+rVV10, 0.18 (21%) in optB88-vdW and 0.27 (30%) in RPBE. These are too few for a pass.", "A lower arrangement may exist. A fragment that is no step's reactant has seldom had such a start.", "Of 161 random states and tops on covered faces, a search twice as long from another seed found one lower by over 0.1 eV for 29 (18%), by 1.12 eV at most, and only a higher one for 25. It found one for 1 of the 2 that had none.", "In 14 random cases with no spin in the narrower cells, VASP's r²SCAN+rVV10 gave the saddles' heights over their two ends within 0.008 eV of this program's on average (1.0% of their mean size), and 0.04 eV at worst."], "search": "The learned potential PET-MAD relaxed 112 starts, and then 64 changes to the lowest. Another learned potential relaxed the lowest again, with more starts. DFT relaxed 5 of the proposed structures.", "reaction": "3 SiH4(g) → SiH3SiH2SiH2* + 2.5 H2(g)", "its_energy_eV": {"covered": {"rev-vdW-DF2": -1.07, "r²SCAN+rVV10": -1.17, "optB88-vdW": -1.1, "RPBE": -0.14, "range": "1.03 eV, 118% of their mean size (0.10 eV without RPBE)", "signs": "agree"}, "clean": {"rev-vdW-DF2": -1.63, "r²SCAN+rVV10": -1.74, "optB88-vdW": -1.34, "RPBE": -0.37}}, "rise_from_the_clean_face_eV": {"rev-vdW-DF2": 0.57, "r²SCAN+rVV10": 0.57, "optB88-vdW": 0.24, "RPBE": 0.23, "range": "0.34 eV, 84% of their mean size (0.33 eV without RPBE)", "signs": "agree"}, "in_rev-vdW-DF2": {"bonded": "Si to 1 Si", "bonded_on_the_clean_face": "Si to 1 Si and 1 Ta; H to 1 Ta (×3); Si to 1 Si and 2 Ta", "bonds_to_the_slab_Å": {"Si1–Si(l)": [2.35]}, "own_bonds_Å": {"Si1–H2": 1.5, "Si1–H3": 1.5, "Si1–Si4": 2.36, "Si4–H5": 1.5, "Si4–H6": 1.5, "Si4–Si7": 2.35, "Si7–H8": 1.5, "Si7–H9": 1.5, "Si7–H10": 1.49}, "bader_charge_e": 0.12, "bader_charges_e": {"Si1": 1.35, "Si4": 1.28, "Si7": 1.98}, "work_function_eV": {"the_layer_alone": 4.92, "with_it": 4.68}, "wavenumbers_cm-1": "33 48 64 79 93 105 145 281 336 373 386 443 486 498 596 616 665 715 838 881 891 902 913 2103 2108 2116 2135 2137 2147 2153", "structure_Å": "Si1 0.00 0.00 3.34; H2 -0.65 1.34 3.19; H3 -0.55 -0.66 4.57; Si4 2.35 0.17 3.40; H5 2.87 -0.68 4.52; H6 2.87 -0.42 2.13; Si7 3.11 2.38 3.69; H8 2.92 2.76 5.13; H9 4.56 2.49 3.35; H10 2.34 3.34 2.84; Si(l) -0.58 -1.23 1.43"}, "doubts": ["Some of these results are doubtful; see the notes after them."], "notes_on_the_results": {"doubts": ["In rev-vdW-DF2 1 of 4 starts of SiH3SiH2SiH2* on the clean face didn't stay as they were. The lowest of those became SiH3SiHSiH* + 2 H*, 0.05 eV above the given state, which may be short-lived."]}, "run_times": ["a search for a fragment's layers with the learned potential PET-MAD (120 atoms): 3,167 s on 16 vCPUs (AMD EPYC).", "anneals by molecular dynamics, and relaxations with a learned potential, and not DFT (105 atoms): 94 s on one shared H100.", "relaxations with a learned potential, and not DFT, 2 runs (105 to 115 atoms): 2 to 21 s each on one shared H100.", "rev-vdW-DF2 relaxation of a slab in our DFT code, 10 runs (105 to 115 atoms): 73 to 646 s each on 16 vCPUs (AMD EPYC, Intel Xeon).", "rev-vdW-DF2 single point on a slab in our DFT code, with a search for lower electronic states, 4 runs (105 to 115 atoms): 32 to 478 s each on 16 vCPUs (AMD EPYC).", "a search for a fragment's poses with the learned potential PET-MAD (115 atoms): 688 s on 16 vCPUs (AMD EPYC).", "r²SCAN+rVV10 single point on a slab in our DFT code, with a search for lower electronic states, 2 runs (105 to 115 atoms): 340 to 628 s each on 16 vCPUs (Intel Xeon).", "optB88-vdW single point on a slab in our DFT code, with a search for lower electronic states, 2 runs (105 to 115 atoms): 72 to 74 s each on 16 vCPUs (AMD EPYC).", "RPBE single point on a slab in our DFT code, with a search for lower electronic states, 2 runs (105 to 115 atoms): 79 to 156 s each on 16 vCPUs (AMD EPYC, Intel Xeon).", "rev-vdW-DF2 force constants of an adsorbate by finite differences in our DFT code, 2 runs (115 atoms): 579 to 888 s each on 16 vCPUs (Intel Xeon)."]}